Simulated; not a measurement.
{"series": "Fluorite oxides with 2 Ti on cation sites, in a cell of 32 formula units, as a (111) film at +1% strain", "what_changes": "the host", "about": "These values are gathered from the members' own records, and the series may have further members that aren't given here. A pair of members is compared in the methods that have both. The methods disagree on it if two put it in opposite orders, each by more than any stated margin, and it's otherwise too close to tell if one is within that margin. Signs are counted likewise. A percentage is null where the mean size is within the margin. Agreement between methods doesn't show that they're right.", "quantities": [{"quantity": "the monoclinic (P2₁/c) phase's energy over that of the polar phase in the film's named orientation, in meV per formula unit"}, {"quantity": "the tetragonal (P4₂/nmc) phase's energy over that of the polar phase in the film's named orientation, in meV per formula unit"}, {"quantity": "the best-oriented polar phase's energy over that of the polar phase in the film's named orientation, in meV per formula unit"}, {"quantity": "the polar phase's gap, in eV", "methods_and_checks": ["DFT, from structures that the learned potential PET-MAD proposed. Each semilocal functional has its own relaxations, and any other method is a single point on those of r²SCAN+rVV10. A film is a bulk cell, strained from its own composition's stress-free polar phase. The gap counts a defect's level. The nearest checks against measurements follow. The HSE06 gap, against a film of Hf0.5Zr0.5O2: 6% too high on 1 value (mark 10%). This met our marks."], "members": [{"member": "Hf0.5Zr0.5O2", "r²SCAN+rVV10": 3.39, "r²SCAN": 3.42, "PBEsol": 3.0, "LDA": 3.01}, {"member": "HfO2", "r²SCAN+rVV10": 3.37, "r²SCAN": 3.39, "PBEsol": 2.99, "LDA": 3.0}, {"member": "ZrO2", "r²SCAN+rVV10": 3.43, "r²SCAN": 3.47, "PBEsol": 3.03, "LDA": 3.03}], "agreement": {"margin": 0.03, "all methods": {"on_each_member's_sign": {"agree": 3, "disagree": 0}, "on_each_pair's_order": {"agree": 0, "disagree": 0, "too_close_to_tell": 3}}, "r²SCAN against r²SCAN+rVV10": {"on_each_member's_sign": {"agree": 3, "disagree": 0}, "on_each_pair's_order": {"agree": 2, "disagree": 0, "too_close_to_tell": 1}, "mean_difference": 0.03, "mean_absolute_difference_as_percent_of_the_mean_size": 0.9, "mean_absolute_difference_in_changes_between_members_as_percent_of_their_mean_size": 33.3}, "PBEsol against r²SCAN+rVV10": {"on_each_member's_sign": {"agree": 3, "disagree": 0}, "on_each_pair's_order": {"agree": 1, "disagree": 0, "too_close_to_tell": 2}, "mean_difference": -0.39, "mean_absolute_difference_as_percent_of_the_mean_size": 11.5, "mean_absolute_difference_in_changes_between_members_as_percent_of_their_mean_size": 33.3}, "LDA against r²SCAN+rVV10": {"on_each_member's_sign": {"agree": 3, "disagree": 0}, "on_each_pair's_order": {"agree": 0, "disagree": 0, "too_close_to_tell": 3}, "mean_difference": -0.383, "mean_absolute_difference_as_percent_of_the_mean_size": 11.3, "mean_absolute_difference_in_changes_between_members_as_percent_of_their_mean_size": 50.0}}}, {"quantity": "the barrier to uniform reversal by the tetragonal structure, in meV per formula unit"}, {"quantity": "the barrier to uniform reversal across the cation planes, in meV per formula unit"}, {"quantity": "the barrier on the lowest free path found, in meV per formula unit"}, {"quantity": "the polarisation that reverses by the tetragonal structure, in μC/cm²", "methods_and_checks": ["DFT, from structures that the learned potential PET-MAD proposed. Each semilocal functional has its own relaxations, and any other method is a single point on those of r²SCAN+rVV10. A film is a bulk cell, strained from its own composition's stress-free polar phase. The nearest checks against measurements follow, for r²SCAN+rVV10. The polarisation by the tetragonal route, against spontaneous ones inferred from Y-doped HfO2 films: 12% off on 3 values (mark 20%). This met our marks. That polarisation, against √3 times the remanent one of (111) HfO2 films with Ce, Y or Zr: 2.1 times as large on 5 values (mark 20%); the changes are 46% off; 2 of 2 go the right way. This missed our marks. A remanent value counts only the part of a film that is polar and switches."], "members": [{"member": "Hf0.5Zr0.5O2", "r²SCAN+rVV10": 50.1, "r²SCAN": 46.9, "PBEsol": 51.0, "LDA": 54.6}, {"member": "HfO2", "r²SCAN+rVV10": 50.9, "r²SCAN": 47.9, "PBEsol": 51.5, "LDA": 55.1}, {"member": "ZrO2", "r²SCAN+rVV10": 48.9, "r²SCAN": 45.6, "PBEsol": 50.2, "LDA": 53.8}], "agreement": {"margin": 0.3, "all methods": {"on_each_member's_sign": {"agree": 3, "disagree": 0}, "on_each_pair's_order": {"agree": 3, "disagree": 0}}, "r²SCAN against r²SCAN+rVV10": {"on_each_member's_sign": {"agree": 3, "disagree": 0}, "on_each_pair's_order": {"agree": 3, "disagree": 0}, "mean_difference": -3.17, "mean_absolute_difference_as_percent_of_the_mean_size": 6.3, "mean_absolute_difference_in_changes_between_members_as_percent_of_their_mean_size": 15.0}, "PBEsol against r²SCAN+rVV10": {"on_each_member's_sign": {"agree": 3, "disagree": 0}, "on_each_pair's_order": {"agree": 3, "disagree": 0}, "mean_difference": 0.933, "mean_absolute_difference_as_percent_of_the_mean_size": 1.9, "mean_absolute_difference_in_changes_between_members_as_percent_of_their_mean_size": 35.0}, "LDA against r²SCAN+rVV10": {"on_each_member's_sign": {"agree": 3, "disagree": 0}, "on_each_pair's_order": {"agree": 3, "disagree": 0}, "mean_difference": 4.53, "mean_absolute_difference_as_percent_of_the_mean_size": 9.1, "mean_absolute_difference_in_changes_between_members_as_percent_of_their_mean_size": 35.0}}}, {"quantity": "the polarisation that reverses across the cation planes, in μC/cm²", "methods_and_checks": ["DFT, from structures that the learned potential PET-MAD proposed. Each semilocal functional has its own relaxations, and any other method is a single point on those of r²SCAN+rVV10. A film is a bulk cell, strained from its own composition's stress-free polar phase. The nearest checks against measurements follow, for r²SCAN+rVV10. The polarisation by the tetragonal route, against spontaneous ones inferred from Y-doped HfO2 films: 12% off on 3 values (mark 20%). This met our marks. That polarisation, against √3 times the remanent one of (111) HfO2 films with Ce, Y or Zr: 2.1 times as large on 5 values (mark 20%); the changes are 46% off; 2 of 2 go the right way. This missed our marks. A remanent value counts only the part of a film that is polar and switches."], "members": [{"member": "Hf0.5Zr0.5O2", "r²SCAN+rVV10": 70.9, "r²SCAN": 73.3, "PBEsol": 70.2, "LDA": 68.7}, {"member": "HfO2", "r²SCAN+rVV10": 71.0, "r²SCAN": 73.1, "PBEsol": 70.4, "LDA": 69.0}, {"member": "ZrO2", "r²SCAN+rVV10": 71.1, "r²SCAN": 73.7, "PBEsol": 70.4, "LDA": 68.7}], "agreement": {"margin": 0.3, "all methods": {"on_each_member's_sign": {"agree": 3, "disagree": 0}, "on_each_pair's_order": {"agree": 0, "disagree": 0, "too_close_to_tell": 3}}, "r²SCAN against r²SCAN+rVV10": {"on_each_member's_sign": {"agree": 3, "disagree": 0}, "on_each_pair's_order": {"agree": 0, "disagree": 0, "too_close_to_tell": 3}, "mean_difference": 2.37, "mean_absolute_difference_as_percent_of_the_mean_size": 3.3, "mean_absolute_difference_in_changes_between_members_as_percent_of_their_mean_size": null}, "PBEsol against r²SCAN+rVV10": {"on_each_member's_sign": {"agree": 3, "disagree": 0}, "on_each_pair's_order": {"agree": 0, "disagree": 0, "too_close_to_tell": 3}, "mean_difference": -0.667, "mean_absolute_difference_as_percent_of_the_mean_size": 0.9, "mean_absolute_difference_in_changes_between_members_as_percent_of_their_mean_size": null}, "LDA against r²SCAN+rVV10": {"on_each_member's_sign": {"agree": 3, "disagree": 0}, "on_each_pair's_order": {"agree": 0, "disagree": 0, "too_close_to_tell": 3}, "mean_difference": -2.2, "mean_absolute_difference_as_percent_of_the_mean_size": 3.1, "mean_absolute_difference_in_changes_between_members_as_percent_of_their_mean_size": null}}}]}